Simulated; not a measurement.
{"subject": "A step of wet etching: the Si–N bond of Si(NH₂)–NH at a corner of the cage Si₄(NH)₆, whose other corners bear H, attacked in water by F⁻, with 3 further water molecules", "context": "The cluster is a free molecule that stands for one site of silicon nitride, with no lattice to hold it. The etchant is met in ammonium fluoride and buffered HF. Clusters and etchants are crossed systematically, so this needn't be a workable etch, and one step's rate isn't a film's etch rate.", "cluster_smiles": "N[Si:1]12N[SiH]3N[SiH](N[SiH](N3)[NH:2]1)N2", "etchant_smiles": "[F-:3]", "numbered_atoms": "1 is the centre, 2 leaves it, and 3 or an atom like it attacks. Protons on N, O, S and halogens are free to move, so the names are of the starting forms.", "total_charge": -1, "method": {"search": "A learned potential (OrbMol-v2), with a correction for the solvent that we fitted to DFT, searched at random for the complexes, intermediates and saddles, with protons passing directly or by way of the other molecules. It kept only paths on which the named etchant breaks the named bond, though a water may bind the centre too, and which leave the cluster's other bonds whole. So an attack by another of the molecules, on another bond or on a capping group may be faster. Most of that search ran on a quicker network that we taught to copy the potential, which then refined the lowest. All structures are closed shells, so no path by way of radicals, or of the solid's own electrons and holes, was searched.", "structures_and_vibrations": "B3LYP-D4 in PySCF, in a C-PCM continuum of water with SMD's radii (but at least 2 Å for metals), then converged the lowest candidates, followed each saddle downhill to both its ends by relaxations in short steps, and gave the vibrations, by differences of its forces. Its basis is def2-SVP on H to F, and def2-TZVP on heavier atoms without the main groups' f functions, with diffuse functions on N, chalcogens and halogens. Every structure, vibration and energy here is from DFT or beyond. ", "energies": "Final energies are single points by PySCF, in the def2-TZVPD basis with density fitting, in SMD's continuum of water at 25 °C, with SMD18's radii for Br and I and at least 2 Å for each metal. Elements past Kr have def2's scalar-relativistic core potentials, and there is no other relativity, no spin–orbit coupling and no counterpoise correction. The second continuum is C-PCM, with 1.2 times the van der Waals radii (1.32 Å for H, and at least 2.4 Å for metals) and no surface tensions. The values in a vacuum are on the same structures. There most ions with two or more negative charges don't bind their last electrons, which only the basis holds in. CCSD(T) is a composite estimate of its basis limit in a vacuum, with ωB97M-V's solvation energy added: Hartree–Fock in quadruple zeta, MP2's correlation extrapolated from triple and quadruple zeta (both by PySCF), and Psi4's DLPNO-CCSD(T) less its local MP2 in triple zeta, with its normal cut-offs, but for a tight one on pairs and looser ones on triples. The bases are jun-cc-pV(n+d)Z for H, B to F and Al to Cl, cc-pwCVnZ for the d block, and aug-cc-pwCVnZ less its highest diffuse shell for the heavier p block, with core potentials from Cu on. The d block's outer cores and the heavier p block's d shells are correlated, and other cores are frozen. On 14 small reactions of ours, the local approximation was 0.014 eV (0.6% of their mean size) from canonical CCSD(T) on average, and at most 0.04 eV (3%), and bound every complex a little too weakly.", "charges_and_bond_orders": "Charges, Wiberg's bond orders (both in intrinsic atomic orbitals) and frontier levels are ωB97M-V's in SMD. Atoms are numbered by their lines in that point's own structure, and angles are in degrees.", "free_energies": "A free energy adds to each method's energy the zero-point and thermal terms of a rigid rotor and harmonic oscillator, with Grimme's free-rotor entropy for soft modes, at 1 mol/L. Each state is the lowest arrangement that was found for it, with no symmetry number or entropy of conformers, so values are for one bond. Changes of conformer and of hydrogen bonds, the moves of protons away from an intermediate's centre or within the reactants' and products' complexes, and a metal's uptake of water are all taken to be fast.", "barriers_and_rates": "The barrier is the largest rise in free energy along the path, from the separate reactants, their complex, or any intermediate that is reached before that rise's top. B3LYP-D4, with estimated thermal terms, judges which minima off the path are so reached. But where such a minimum seemed deep enough to raise the barrier, and its way in lay within about 30 kJ/mol of that top, ωB97M-V at 25 °C settles it for all methods. Every method's barrier is along the path that is lowest by ωB97M-V, which needn't be its own lowest. Rates are Eyring's, with no tunnelling or recrossing. The continuum is that of pure water at 25 °C at every temperature, which is a rough stand-in for a hot or concentrated bath, and its own entropy is counted in the energy. Bringing molecules together costs a gas's entropy here, so a barrier from the separate reactants probably grows too fast with temperature, by roughly 15 kJ/mol in 100 K, and these rates give no reliable activation energy."}, "known_errors": "These calculations missed their check against measurements, in every method. On 31 measured rates of molecules in water, ωB97M-V's barriers are 13 kJ/mol (17%) off on average, which is over a hundredfold in rate. It orders 49 of 53 clearly different pairs of molecules' rates rightly, but its differences are about as far off as the measured ones are large. Against 19 etch rates of Si, Ge and their compounds, each taken as one site's barrier, it's 27 kJ/mol (30%) off, and orders only 16 of 21 clear pairs rightly, so it doesn't predict selectivities. Its 22 activation energies are 30 kJ/mol (51%) too low on average. No molecule tested an oxidation, fluoride's attack on Si, or any bond of Si or Ge but Si–O, and nothing tested HfO₂, ZrO₂, a low-k film or any III–V compound but AlN. For Si–N bonds, ωB97M-V's barriers are 38 kJ/mol (40%) too low on average against six etch rates of silicon nitride, and they wrongly make it faster than silica in dilute HF. In our own tests, three new searches in place of the one, with an earlier and less thorough way of following them up, moved 102 barriers by 4 kJ/mol (6%) on average, 13 of them by over 10, and by at most 26. Converging and vibrating the structures again in a triple-zeta basis on every atom moved 21 smaller cases' barriers by 1.2 kJ/mol (1.4%) on average, and by at most 4. The forces leave out the grid's response. Adding it, on a finer grid, moved 34 structures' free energies by 0.3 kJ/mol on average (0.4% of a typical barrier), and by at most 3.", "separate_reactants": {"about": "The zero of every level is the cluster alone at 1 mol/L, and the etchant together with its waters at 1 mol/L, each in the continuum.", "cluster": {"centre": "Si2", "centre's_charge": 1.72, "centre's_neighbours": [{"atoms": "Si2–N10", "group": "NH(Si), which leaves", "length_ang": 1.747, "bond_order": 0.74, "charge": -1.2, "hydrogen_bonds_accepted": 0}, {"atoms": "Si2–N1", "group": "NH₂", "length_ang": 1.701, "bond_order": 0.87, "charge": -1.03, "hydrogen_bonds_accepted": 0, "angle_from_the_leaving_atom": 111}, {"atoms": "Si2–N3", "group": "NH(Si)", "length_ang": 1.753, "bond_order": 0.73, "charge": -1.2, "hydrogen_bonds_accepted": 0, "angle_from_the_leaving_atom": 109}, {"atoms": "Si2–N11", "group": "NH(Si)", "length_ang": 1.746, "bond_order": 0.74, "charge": -1.21, "hydrogen_bonds_accepted": 0, "angle_from_the_leaving_atom": 104}], "highest_filled_eV": -9.176, "lowest_empty_eV": 0.731}, "etchant_with_its_waters": {"molecules": "F⁻ + 3 H₂O", "highest_filled_eV": -11.043, "imaginary_modes_counted_as_real_per_cm": ["44i"]}}, "mechanism": "associative: the centre takes a new group, and the bond breaks afterwards", "lowest_path_found": [{"point": "the reactants' complex", "molecules": "Si₄H₁₁N₇ + F⁻ + 3 H₂O", "free_energy_at_25_C_kJ_per_mol": {"ωB97M-V": 29.6, "PBE0-D3(BJ)": 24.3, "r²SCAN-D4": 21.6, "LC-ωPBE-D3(BJ)": 30.3, "ωB97M-V in C-PCM": 37.1}, "energy_without_thermal_terms_by_ωB97M-V_kJ_per_mol": -51.0, "centre": "Si2", "centre's_charge": 1.73, "centre's_neighbours": [{"atoms": "Si2–N10", "group": "NH(Si), which leaves", "length_ang": 1.739, "bond_order": 0.76, "charge": -1.2, "hydrogen_bonds_accepted": 0}, {"atoms": "Si2–N1", "group": "NH₂", "length_ang": 1.718, "bond_order": 0.82, "charge": -1.01, "hydrogen_bonds_accepted": 1, "angle_from_the_leaving_atom": 115}, {"atoms": "Si2–N3", "group": "NH(Si)", "length_ang": 1.734, "bond_order": 0.76, "charge": -1.2, "hydrogen_bonds_accepted": 0, "angle_from_the_leaving_atom": 108}, {"atoms": "Si2–N11", "group": "NH(Si)", "length_ang": 1.751, "bond_order": 0.72, "charge": -1.17, "hydrogen_bonds_accepted": 1, "angle_from_the_leaving_atom": 106}]}, {"point": "saddle 1", "what": "Between the two ends of its descents, Si2–F12 forms.", "unstable_mode_per_cm": "132i", "that_mode_mostly_changes": ["Si2–F12"], "free_energy_at_25_C_kJ_per_mol": {"ωB97M-V": 55.4, "PBE0-D3(BJ)": 55.2, "r²SCAN-D4": 50.0, "LC-ωPBE-D3(BJ)": 57.1, "ωB97M-V in C-PCM": 58.6}, "energy_without_thermal_terms_by_ωB97M-V_kJ_per_mol": -24.7, "centre": "Si2", "centre's_charge": 1.7, "centre's_neighbours": [{"atoms": "Si2–N10", "group": "NH(Si), which leaves", "length_ang": 1.8, "bond_order": 0.66, "charge": -1.17, "hydrogen_bonds_accepted": 1}, {"atoms": "Si2–N1", "group": "NH₂", "length_ang": 1.707, "bond_order": 0.86, "charge": -1.02, "hydrogen_bonds_accepted": 0, "angle_from_the_leaving_atom": 100}, {"atoms": "Si2–N3", "group": "NH(Si)", "length_ang": 1.77, "bond_order": 0.69, "charge": -1.17, "hydrogen_bonds_accepted": 1, "angle_from_the_leaving_atom": 100}, {"atoms": "Si2–N11", "group": "NH(Si)", "length_ang": 1.757, "bond_order": 0.72, "charge": -1.18, "hydrogen_bonds_accepted": 0, "angle_from_the_leaving_atom": 100}, {"atoms": "Si2–F12", "group": "F", "length_ang": 2.35, "bond_order": 0.17, "charge": -0.76, "hydrogen_bonds_accepted": 1, "angle_from_the_leaving_atom": 179}]}, {"point": "intermediate 1", "what": "an adduct", "molecules": "Si₄H₁₁N₇F⁻ + 3 H₂O", "free_energy_at_25_C_kJ_per_mol": {"ωB97M-V": 37.3, "PBE0-D3(BJ)": 37.3, "r²SCAN-D4": 29.4, "LC-ωPBE-D3(BJ)": 40.6, "ωB97M-V in C-PCM": 38.4}, "energy_without_thermal_terms_by_ωB97M-V_kJ_per_mol": -45.0, "centre": "Si2", "centre's_charge": 1.7, "centre's_neighbours": [{"atoms": "Si2–N10", "group": "NH(Si), which leaves", "length_ang": 1.882, "bond_order": 0.56, "charge": -1.16, "hydrogen_bonds_accepted": 1}, {"atoms": "Si2–N1", "group": "NH₂", "length_ang": 1.725, "bond_order": 0.84, "charge": -1.02, "hydrogen_bonds_accepted": 0, "angle_from_the_leaving_atom": 92}, {"atoms": "Si2–N3", "group": "NH(Si)", "length_ang": 1.797, "bond_order": 0.65, "charge": -1.17, "hydrogen_bonds_accepted": 1, "angle_from_the_leaving_atom": 94}, {"atoms": "Si2–N11", "group": "NH(Si)", "length_ang": 1.786, "bond_order": 0.69, "charge": -1.18, "hydrogen_bonds_accepted": 0, "angle_from_the_leaving_atom": 93}, {"atoms": "Si2–F12", "group": "F", "length_ang": 1.846, "bond_order": 0.39, "charge": -0.67, "hydrogen_bonds_accepted": 1, "angle_from_the_leaving_atom": 178}]}, {"point": "saddle 2", "what": "Between the two ends of its descents, H28 moves from O13 to N3.", "unstable_mode_per_cm": "1040i", "that_mode_mostly_changes": ["O13–H28", "N3–H28"], "free_energy_at_25_C_kJ_per_mol": {"ωB97M-V": 53.7, "PBE0-D3(BJ)": 48.2, "r²SCAN-D4": 37.2, "LC-ωPBE-D3(BJ)": 52.5, "ωB97M-V in C-PCM": 59.3}, "energy_without_thermal_terms_by_ωB97M-V_kJ_per_mol": -19.2, "centre": "Si2", "centre's_charge": 1.71, "centre's_neighbours": [{"atoms": "Si2–N10", "group": "NH(Si), which leaves", "length_ang": 1.788, "bond_order": 0.66, "charge": -1.17, "hydrogen_bonds_accepted": 1}, {"atoms": "Si2–N1", "group": "NH₂", "length_ang": 1.72, "bond_order": 0.84, "charge": -1.02, "hydrogen_bonds_accepted": 0, "angle_from_the_leaving_atom": 124}, {"atoms": "Si2–N3", "group": "NH₂(Si)", "length_ang": 1.964, "bond_order": 0.48, "charge": -1.06, "hydrogen_bonds_accepted": 0, "angle_from_the_leaving_atom": 93}, {"atoms": "Si2–N11", "group": "NH(Si)", "length_ang": 1.777, "bond_order": 0.7, "charge": -1.19, "hydrogen_bonds_accepted": 0, "angle_from_the_leaving_atom": 112}, {"atoms": "Si2–F12", "group": "F", "length_ang": 1.798, "bond_order": 0.42, "charge": -0.66, "hydrogen_bonds_accepted": 1, "angle_from_the_leaving_atom": 89}], "other_changing_bonds": [{"atoms": "N3–H28", "length_ang": 1.257, "bond_order": 0.47}, {"atoms": "O13–H28", "length_ang": 1.271, "bond_order": 0.39}]}, {"point": "intermediate 2", "what": "an adduct", "molecules": "Si₄H₁₂N₇F + OH⁻ + 2 H₂O", "free_energy_at_25_C_kJ_per_mol": {"ωB97M-V": 43.5, "PBE0-D3(BJ)": 42.6, "r²SCAN-D4": 32.8, "LC-ωPBE-D3(BJ)": 46.9, "ωB97M-V in C-PCM": 44.4}, "energy_without_thermal_terms_by_ωB97M-V_kJ_per_mol": -32.9, "note": "It's the same molecule as intermediate 3, but for its conformer and any protons away from the centre, with a like group named as the one that leaves. So no saddle need be crossed between them.", "centre": "Si2", "centre's_charge": 1.75, "centre's_neighbours": [{"atoms": "Si2–N10", "group": "NH(Si), which leaves", "length_ang": 1.775, "bond_order": 0.68, "charge": -1.18, "hydrogen_bonds_accepted": 1}, {"atoms": "Si2–N1", "group": "NH₂", "length_ang": 1.72, "bond_order": 0.84, "charge": -1.03, "hydrogen_bonds_accepted": 0, "angle_from_the_leaving_atom": 124}, {"atoms": "Si2–N3", "group": "NH₂(Si)", "length_ang": 2.099, "bond_order": 0.37, "charge": -0.98, "hydrogen_bonds_accepted": 0, "angle_from_the_leaving_atom": 90}, {"atoms": "Si2–N11", "group": "NH(Si)", "length_ang": 1.765, "bond_order": 0.71, "charge": -1.2, "hydrogen_bonds_accepted": 0, "angle_from_the_leaving_atom": 112}, {"atoms": "Si2–F12", "group": "F", "length_ang": 1.728, "bond_order": 0.48, "charge": -0.66, "hydrogen_bonds_accepted": 0, "angle_from_the_leaving_atom": 93}]}, {"point": "intermediate 3", "what": "an adduct", "molecules": "Si₄H₁₂N₇F + OH⁻ + 2 H₂O", "free_energy_at_25_C_kJ_per_mol": {"ωB97M-V": 41.7, "PBE0-D3(BJ)": 40.0, "r²SCAN-D4": 30.4, "LC-ωPBE-D3(BJ)": 43.9, "ωB97M-V in C-PCM": 45.8}, "energy_without_thermal_terms_by_ωB97M-V_kJ_per_mol": -33.5, "note": "It's the same molecule as intermediate 2, but for its conformer and any protons away from the centre, with a like group named as the one that leaves. So no saddle need be crossed between them.", "centre": "Si2", "centre's_charge": 1.75, "centre's_neighbours": [{"atoms": "Si2–N10", "group": "NH₂(Si), which leaves", "length_ang": 2.099, "bond_order": 0.37, "charge": -0.97, "hydrogen_bonds_accepted": 0}, {"atoms": "Si2–N1", "group": "NH₂", "length_ang": 1.715, "bond_order": 0.85, "charge": -1.03, "hydrogen_bonds_accepted": 0, "angle_from_the_leaving_atom": 85}, {"atoms": "Si2–N3", "group": "NH(Si)", "length_ang": 1.777, "bond_order": 0.68, "charge": -1.18, "hydrogen_bonds_accepted": 1, "angle_from_the_leaving_atom": 90}, {"atoms": "Si2–N11", "group": "NH(Si)", "length_ang": 1.766, "bond_order": 0.71, "charge": -1.2, "hydrogen_bonds_accepted": 0, "angle_from_the_leaving_atom": 89}, {"atoms": "Si2–F12", "group": "F", "length_ang": 1.728, "bond_order": 0.48, "charge": -0.66, "hydrogen_bonds_accepted": 0, "angle_from_the_leaving_atom": 175}]}, {"point": "saddle 3", "what": "Between the two ends of its descents, Si2–N10 breaks.", "unstable_mode_per_cm": "144i", "that_mode_mostly_changes": ["Si2–N10"], "free_energy_at_25_C_kJ_per_mol": {"ωB97M-V": 39.8, "PBE0-D3(BJ)": 41.4, "r²SCAN-D4": 29.8, "LC-ωPBE-D3(BJ)": 46.5, "ωB97M-V in C-PCM": 44.5}, "energy_without_thermal_terms_by_ωB97M-V_kJ_per_mol": -28.4, "note": "By ωB97M-V, with the thermal terms, it lies under a neighbouring minimum, and so is no barrier from that side.", "centre": "Si2", "centre's_charge": 1.79, "centre's_neighbours": [{"atoms": "Si2–N10", "group": "NH₂(Si), which leaves", "length_ang": 2.499, "bond_order": 0.18, "charge": -1.01, "hydrogen_bonds_accepted": 0}, {"atoms": "Si2–N1", "group": "NH₂", "length_ang": 1.702, "bond_order": 0.86, "charge": -1.04, "hydrogen_bonds_accepted": 0, "angle_from_the_leaving_atom": 80}, {"atoms": "Si2–N3", "group": "NH(Si)", "length_ang": 1.754, "bond_order": 0.71, "charge": -1.18, "hydrogen_bonds_accepted": 1, "angle_from_the_leaving_atom": 85}, {"atoms": "Si2–N11", "group": "NH(Si)", "length_ang": 1.738, "bond_order": 0.74, "charge": -1.2, "hydrogen_bonds_accepted": 0, "angle_from_the_leaving_atom": 84}, {"atoms": "Si2–F12", "group": "F", "length_ang": 1.678, "bond_order": 0.54, "charge": -0.63, "hydrogen_bonds_accepted": 0, "angle_from_the_leaving_atom": 174}]}, {"point": "the products' complex", "molecules": "Si₄H₁₂N₇F + OH⁻ + 2 H₂O", "free_energy_at_25_C_kJ_per_mol": {"ωB97M-V": -20.6, "PBE0-D3(BJ)": -22.3, "r²SCAN-D4": -34.6, "LC-ωPBE-D3(BJ)": -12.6, "ωB97M-V in C-PCM": -17.7}, "energy_without_thermal_terms_by_ωB97M-V_kJ_per_mol": -78.8, "centre": "Si2", "centre's_charge": 1.84, "centre's_neighbours": [{"atoms": "Si2–N10", "group": "NH₂(Si), which leaves", "length_ang": 5.227, "bond_order": 0, "charge": -1.02, "hydrogen_bonds_accepted": 1}, {"atoms": "Si2–N1", "group": "NH₂", "length_ang": 1.699, "bond_order": 0.85, "charge": -1.05, "hydrogen_bonds_accepted": 0}, {"atoms": "Si2–N3", "group": "NH(Si)", "length_ang": 1.714, "bond_order": 0.78, "charge": -1.2, "hydrogen_bonds_accepted": 1}, {"atoms": "Si2–N11", "group": "NH(Si)", "length_ang": 1.713, "bond_order": 0.78, "charge": -1.21, "hydrogen_bonds_accepted": 0}, {"atoms": "Si2–F12", "group": "F", "length_ang": 1.635, "bond_order": 0.59, "charge": -0.6, "hydrogen_bonds_accepted": 0}]}], "barrier": {"at_25_C_kJ_per_mol": {"ωB97M-V": 55.4, "PBE0-D3(BJ)": 55.2, "r²SCAN-D4": 50.0, "LC-ωPBE-D3(BJ)": 57.1, "ωB97M-V in C-PCM": 59.3}, "range_over_the_methods_kJ_per_mol": 9.3, "that_range_as_percent_of_ωB97M-V's_barrier": 17, "by_ωB97M-V_it_runs": "from the separate reactants to saddle 1", "its_parts_by_ωB97M-V_kJ_per_mol": {"energy_in_a_vacuum": -74.3, "the_continuum": 49.6, "zero_point_energy": 16.9, "thermal_enthalpy": -5.5, "minus_T_times_entropy": 68.7}, "the_same_rise_by_the_structures'_B3LYP-D4_kJ_per_mol": 52.7}, "rates": [{"celsius": 25, "barrier_by_ωB97M-V_kJ_per_mol": 55.4, "log10_of_the_rate_per_second_with_1_mol_per_L_of_etchant": {"ωB97M-V": 3.1, "PBE0-D3(BJ)": 3.1, "r²SCAN-D4": 4.0, "LC-ωPBE-D3(BJ)": 2.8, "ωB97M-V in C-PCM": 2.4}, "log10_of_the_dilute_rate_constant_from_the_separate_reactants_by_ωB97M-V_L_per_mol_s": 3.1}, {"celsius": 80, "barrier_by_ωB97M-V_kJ_per_mol": 67.7, "log10_of_the_rate_per_second_with_1_mol_per_L_of_etchant": {"ωB97M-V": 2.9, "PBE0-D3(BJ)": 2.9, "r²SCAN-D4": 3.6, "LC-ωPBE-D3(BJ)": 2.6, "ωB97M-V in C-PCM": 2.2}}], "net_reaction": {"about": "That bond's reaction with the neutral reagent, between separate molecules in the continuum with no explicit water, each at 1 mol/L but for water, which is pure. Against eight measured equilibria, ωB97M-V's net reactions are 28 kJ/mol (109%) too favourable for the four in which HF replaces a borate's OH, and 6 (47%) off on average for the rest. Against the NBS tables (Wagman et al., J. Phys. Chem. Ref. Data 11, Suppl. 2, 1982), ωB97M-V in SMD hydrates a lone HF 14 kJ/mol (43%) too weakly, and a water 4 kJ/mol (16%) too strongly, which by itself makes the side with HF too high.", "smiles": "F + N[Si]12N[SiH]3N[SiH](N[SiH](N3)N1)N2 >> N[SiH]1N[SiH]2N[SiH](N1)N[Si](N)(F)N2", "free_energy_at_25_C_kJ_per_mol": {"ωB97M-V": -132.0, "PBE0-D3(BJ)": -129.2, "r²SCAN-D4": -141.2, "LC-ωPBE-D3(BJ)": -127.3, "CCSD(T)": -133.7, "ωB97M-V in C-PCM": -132.9}, "energy_without_thermal_terms_by_ωB97M-V_kJ_per_mol": -160.2}, "other_saddles_or_held_points": {"about": "These are the structures' own B3LYP-D4 energies, with no thermal terms, above the reactants' complex. None is on the paths above.", "list": [{"between": ["intermediate 3", "intermediate 1"], "is_a_saddle": true, "energy_kJ_per_mol": 40.9, "changing_bonds_ang": ["N–H 1.24", "O–H 1.29"]}, {"between": ["the products' complex", "intermediate 1"], "is_a_saddle": true, "energy_kJ_per_mol": 58.3, "changing_bonds_ang": ["Si–N 2.01", "N–H 1.27", "O–H 1.26"]}]}, "starts_in_the_search": 11076, "series": ["SiR with three bridges to the cage Si₄(NH)₆, in which what changes is the group R on the centre", "Si(NH₂)–NH at a corner of the cage Si₄(NH)₆, whose other corners bear H with each etchant"], "structures_ang": {"the separate cluster": ["N 1.506 0.786 -2.602", "Si 0.681 0.281 -1.203", "N 1.225 1.241 0.159", "Si 0.375 0.942 1.651", "N 0.549 -0.749 2.038", "Si 0.028 -1.826 0.765", "N -1.650 -1.465 0.484", "Si -1.979 0.188 0.040", "N -1.327 1.165 1.329", "N -1.042 0.502 -1.391", "N 0.853 -1.385 -0.711", "H 1.248 0.408 -3.512", "H 2.505 0.980 -2.561", "H 1.333 2.236 -0.056", "H 0.850 1.814 2.743", "H 1.448 -1.011 2.452", "H 0.277 -3.238 1.115", "H -2.102 -2.154 -0.122", "H -3.419 0.436 -0.168", "H -1.909 1.176 2.172", "H -1.276 1.379 -1.864", "H 1.824 -1.706 -0.758"], "the reactants' complex": ["N -1.897 2.013 -0.392", "Si -1.241 0.427 -0.317", "N -0.390 0.145 1.167", "Si 0.326 -1.428 1.351", "N 1.473 -1.538 0.022", "Si 0.738 -1.365 -1.560", "N -0.546 -2.540 -1.703", "Si -1.748 -2.470 -0.444", "N -0.892 -2.640 1.076", "N -2.398 -0.854 -0.526", "N -0.046 0.194 -1.576", "F 1.718 2.300 1.543", "O 3.422 0.345 1.100", "O -0.469 3.751 1.463", "O 1.757 2.430 -1.116", "H -2.821 2.148 0.021", "H -1.879 2.470 -1.305", "H 0.267 0.906 1.396", "H 0.992 -1.603 2.654", "H 2.067 -2.372 0.065", "H 1.729 -1.529 -2.637", "H -0.230 -3.491 -1.911", "H -2.797 -3.498 -0.574", "H -1.482 -2.849 1.886", "H -3.280 -0.733 -0.023", "H -0.400 0.413 -2.513", "H 2.829 -0.283 0.631", "H 2.822 1.108 1.311", "H -0.976 3.209 0.817", "H 0.383 3.250 1.549", "H 1.773 2.432 -0.126", "H 1.195 1.651 -1.329"], "saddle 1": ["N 0.004 1.699 2.226", "Si 0.333 0.754 0.844", "N -0.045 -0.975 0.808", "Si 0.030 -1.749 -0.750", "N 1.594 -1.362 -1.438", "Si 1.885 0.367 -1.656", "N 0.573 1.023 -2.600", "Si -0.993 0.733 -1.900", "N -1.190 -0.989 -1.731", "N -0.919 1.379 -0.287", "N 1.783 1.087 -0.091", "F 1.959 -0.043 2.342", "O -3.472 1.151 0.819", "O 3.291 -1.814 0.961", "O -2.674 -1.366 1.806", "H 0.455 1.470 3.106", "H -0.926 2.090 2.349", "H 0.540 -1.438 1.507", "H -0.168 -3.208 -0.652", "H 1.843 -1.934 -2.250", "H 3.187 0.568 -2.320", "H 0.644 0.831 -3.602", "H -2.081 1.327 -2.702", "H -2.145 -1.297 -1.534", "H -2.550 1.246 0.437", "H 2.619 0.916 0.470", "H -3.092 -0.522 1.528", "H -3.523 1.824 1.514", "H 2.816 -1.765 0.103", "H 2.810 -1.144 1.525", "H -1.743 -1.262 1.478", "H -0.848 2.402 -0.311"], "intermediate 1": ["N -0.122 1.724 2.281", "Si 0.464 0.688 1.032", "N -0.004 -1.038 0.860", "Si 0.073 -1.754 -0.718", "N 1.630 -1.327 -1.406", "Si 1.890 0.413 -1.612", "N 0.565 1.049 -2.548", "Si -0.971 0.727 -1.792", "N -1.157 -1.005 -1.693", "N -0.840 1.312 -0.174", "N 1.822 1.116 -0.045", "F 1.725 0.137 2.263", "O -3.343 1.200 0.954", "O 3.309 -1.752 0.967", "O -2.649 -1.385 1.792", "H 0.239 1.689 3.228", "H -1.014 2.202 2.213", "H 0.508 -1.595 1.546", "H -0.090 -3.221 -0.657", "H 1.873 -1.879 -2.235", "H 3.184 0.625 -2.294", "H 0.617 0.830 -3.546", "H -2.090 1.328 -2.551", "H -2.108 -1.325 -1.491", "H -2.425 1.233 0.526", "H 2.721 1.037 0.433", "H -3.050 -0.525 1.541", "H -3.967 1.252 0.215", "H 2.826 -1.701 0.110", "H 2.831 -1.104 1.526", "H -1.713 -1.285 1.470", "H -0.734 2.332 -0.193"], "saddle 2": ["N -2.439 -0.134 1.420", "Si -1.315 0.075 0.135", "N 0.057 0.567 1.452", "Si 1.697 0.989 0.947", "N 1.570 2.310 -0.168", "Si 0.424 1.995 -1.440", "N 1.022 0.548 -2.244", "Si 1.228 -0.865 -1.228", "N 2.282 -0.380 0.066", "N -0.316 -1.244 -0.544", "N -1.105 1.601 -0.750", "F -2.635 -0.375 -0.999", "O 0.172 -1.110 3.339", "O 0.150 -3.121 1.570", "O -1.491 -0.245 -3.585", "H -3.365 -0.515 1.256", "H -2.165 -0.175 2.396", "H -0.349 1.386 1.919", "H 2.542 1.321 2.112", "H 1.502 3.232 0.269", "H 0.327 3.123 -2.387", "H 1.832 0.730 -2.845", "H 1.778 -1.999 -1.995", "H 2.632 -1.142 0.651", "H -0.882 -1.806 -1.183", "H -1.875 1.755 -1.404", "H 1.016 -0.957 3.788", "H 0.124 -0.281 2.378", "H -0.010 -2.536 0.789", "H 0.200 -2.453 2.311", "H -0.599 0.025 -3.270", "H -2.006 -0.320 -2.757"], "intermediate 2": ["N -2.922 -0.228 0.229", "Si -1.643 -0.001 -0.898", "N -0.576 0.761 0.740", "Si 1.109 1.342 0.549", "N 1.022 2.571 -0.656", "Si 0.251 2.040 -2.130", "N 1.195 0.661 -2.637", "Si 1.266 -0.678 -1.524", "N 1.950 -0.027 -0.063", "N -0.361 -1.191 -1.200", "N -1.350 1.508 -1.766", "F -2.646 -0.631 -2.158", "O -0.173 -1.107 2.839", "O -0.385 -3.014 1.032", "O 2.387 -1.392 2.710", "H -3.760 -0.730 -0.048", "H -2.822 -0.170 1.237", "H -1.179 1.523 1.068", "H 1.641 1.835 1.832", "H 0.747 3.493 -0.309", "H 0.240 3.108 -3.149", "H 2.114 0.923 -3.004", "H 2.071 -1.796 -2.054", "H 2.207 -0.692 0.678", "H -0.687 -1.845 -1.916", "H -1.976 1.582 -2.570", "H -0.602 -1.237 3.696", "H -0.581 0.046 1.507", "H -0.369 -2.435 0.233", "H -0.337 -2.342 1.781", "H 2.794 -0.617 3.122", "H 1.376 -1.260 2.829"], "intermediate 3": ["N -0.764 2.436 0.027", "Si -0.209 1.187 -1.007", "N 1.456 0.567 -0.997", "Si 1.781 -1.111 -1.288", "N 0.764 -1.657 -2.592", "Si -0.954 -1.432 -2.378", "N -1.334 -2.352 -0.943", "Si -0.426 -1.870 0.440", "N 1.257 -2.018 0.107", "N -0.701 -0.107 0.571", "N -1.251 0.241 -2.075", "F 0.144 2.353 -2.232", "O 0.423 0.758 3.057", "O 2.589 1.124 1.606", "O -1.834 2.012 3.141", "H -0.736 3.404 -0.275", "H -1.086 2.331 0.984", "H 2.036 1.167 -1.589", "H 3.213 -1.332 -1.569", "H 1.006 -2.598 -2.915", "H -1.724 -1.911 -3.543", "H -2.326 -2.526 -0.765", "H -0.836 -2.561 1.676", "H 1.864 -1.977 0.929", "H -0.233 0.250 1.441", "H -1.449 0.761 -2.931", "H -2.488 1.413 2.753", "H 0.449 -0.028 3.621", "H 2.237 0.947 0.703", "H 1.787 0.972 2.200", "H -0.956 1.482 3.137", "H -1.700 0.078 0.708"], "saddle 3": ["N -0.741 2.418 -0.032", "Si -0.143 1.300 -1.168", "N 1.455 0.591 -1.033", "Si 1.778 -1.097 -1.296", "N 0.776 -1.628 -2.615", "Si -0.939 -1.393 -2.404", "N -1.330 -2.343 -0.997", "Si -0.434 -1.941 0.428", "N 1.258 -2.031 0.074", "N -0.748 -0.240 0.704", "N -1.200 0.290 -2.109", "F 0.212 2.461 -2.327", "O 0.440 0.849 3.217", "O 2.515 1.093 1.634", "O -1.823 2.063 3.060", "H -0.670 3.412 -0.230", "H -1.032 2.227 0.921", "H 2.128 1.185 -1.527", "H 3.217 -1.291 -1.559", "H 1.000 -2.585 -2.906", "H -1.728 -1.831 -3.572", "H -2.322 -2.534 -0.838", "H -0.792 -2.818 1.565", "H 1.871 -2.028 0.891", "H -0.279 0.150 1.542", "H -1.645 0.794 -2.877", "H -2.456 1.416 2.715", "H 0.446 0.081 3.806", "H 2.138 0.927 0.742", "H 1.731 0.973 2.262", "H -0.940 1.545 3.152", "H -1.742 -0.015 0.778"], "the products' complex": ["N 1.983 -2.915 -0.893", "Si 0.801 -2.021 -1.723", "N -0.662 -1.876 -0.841", "Si -1.596 -0.397 -0.858", "N -1.326 0.316 -2.417", "Si 0.280 0.937 -2.598", "N 0.496 2.211 -1.457", "Si -0.091 2.153 0.173", "N -1.031 0.720 0.326", "N 1.110 2.140 1.426", "N 1.260 -0.443 -2.207", "F 0.534 -2.930 -3.055", "O -0.354 1.819 3.918", "O -1.547 -0.334 3.028", "O 0.057 -2.158 2.096", "H 2.754 -3.349 -1.397", "H 2.269 -2.639 0.045", "H -1.197 -2.737 -0.712", "H -3.011 -0.764 -0.643", "H -2.066 0.933 -2.757", "H 0.552 1.470 -3.950", "H 1.019 3.042 -1.733", "H -0.836 3.410 0.446", "H -1.206 0.415 1.305", "H 1.772 1.361 1.427", "H 2.255 -0.244 -2.093", "H 1.628 3.009 1.563", "H 0.184 1.998 3.112", "H -2.470 -0.560 3.208", "H -0.879 0.998 3.646", "H -0.083 -2.082 1.133", "H -0.597 -1.482 2.484"]}, "run_times": ["search by a learned potential (OrbMol-v2) plus a model of solvation (32 atoms): 652 s on 32 vCPUs (Intel Xeon).", "convergence of saddles, with the descents to their ends, by B3LYP-D4 in C-PCM water, in PySCF, 5 runs (32 atoms): 654 to 1,489 s each on 16 vCPUs (AMD EPYC, Intel Xeon).", "relaxation of the lowest candidates by B3LYP-D4 in C-PCM water, in PySCF, 5 runs (32 atoms): 524 to 800 s each on 16 vCPUs (AMD EPYC, Intel Xeon).", "vibrations by B3LYP-D4 in C-PCM water, in PySCF, 8 runs (32 atoms): 871 to 1,569 s each on 32 vCPUs (AMD EPYC, Intel Xeon).", "def2-TZVPD single points in PySCF, in four functionals in SMD water, and in ωB97M-V also in C-PCM and a vacuum, 10 runs (32 atoms): 929 to 1,402 s each on 8 vCPUs (AMD EPYC, Intel Xeon).", "search by a learned potential (OrbMol-v2) plus a model of solvation, 3 runs (10 to 24 atoms): 84 to 325 s each on 16 vCPUs (AMD EPYC, Intel Xeon).", "relaxation of the lowest candidates by B3LYP-D4 in C-PCM water, in PySCF, 2 runs (22 to 24 atoms): 263 to 473 s each on 8 vCPUs (AMD EPYC).", "vibrations by B3LYP-D4 in C-PCM water, in PySCF, 2 runs (22 to 24 atoms): 572 to 962 s each on 16 vCPUs (AMD EPYC).", "relaxation of the lowest candidates by B3LYP-D4 in C-PCM water, in PySCF, 2 runs (2 to 10 atoms): 12 to 149 s each on 4 vCPUs (AMD EPYC, Intel Xeon).", "vibrations by B3LYP-D4 in C-PCM water, in PySCF, 2 runs (2 to 10 atoms): 7 to 75 s each on 4 vCPUs (AMD EPYC, Intel Xeon).", "search by a learned potential (OrbMol-v2) plus a model of solvation (2 atoms): 11 s on 4 vCPUs (AMD EPYC).", "def2-TZVPD single points in PySCF, in four functionals in SMD water, and in ωB97M-V also in C-PCM and a vacuum, 4 runs (2 to 24 atoms): 11 to 796 s each on 4 vCPUs (AMD EPYC, Intel Xeon)."]}